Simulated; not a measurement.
{"formula": "AlSb", "space_group": "P6_3mc", "property": "phonon spectrum", "method": {"name": "harmonic phonons by finite displacements in r²SCAN+rVV10", "program": "The DFT code for the forces and phonopy 4.13 for the interpolation, with our own scripts for the force constants and sums", "known_error": "In our tests of r²SCAN on insulators without moments, the highest optical frequency at Γ, without any longitudinal shift, was typically 1.3% from the measured one (91 crystals) and the entropy at 298 K 1.2% (62), with nine in ten within about 6 and 4%, but one soft polar mode was 30% too low."}, "notes": ["The force constants are from frozen waves at 8 distinct wavevectors, on a superlattice that is at least 14 Å across.", "The LO–TO splitting is from Born charges and ε∞ found by perturbation theory with r²SCAN.", "The optical frequencies at Γ are without the shift of the longitudinal modes.", "The sums over the modes are given whether or not the crystal survives to each temperature, and leave out anharmonicity and thermal expansion.", "An instability between the calculated wavevectors could be missed, as could a weak one to a uniform strain.", "The Debye temperature is that of a Debye spectrum with the same mean frequency, and can lie far from the usual one, which rests on the sound waves.", "The dispersion's lines are in the reciprocal axes of the conventional cell, and run from Γ up to the wave that doubles the primitive cell. A point with * is interpolated, which is least sure for the lowest branches, and can make a real mode imaginary. At ζ = 0 the longitudinal modes have their shift for that direction.", "The values leave out spin–orbit coupling.", "The remaining notes are on the crystal's structure and ground state.", "The gap in r²SCAN+rVV10 is typically 20 to 30% too narrow, by our tests.", "With spin–orbit coupling a gap in r²SCAN+rVV10 is usually too narrow, so it needn't be nearer the real one than the gap without."], "values": {"has_imaginary_modes": false, "highest_frequency_cm-1": 338, "optical_frequencies_at_gamma_cm-1": [49, 49, 154, 306, 306, 316, 316, 316, 328], "highest_longitudinal_frequency_at_gamma_cm-1": 337, "frequencies_at_zone_boundary_cm-1": {"A": [43, 43, 43, 43, 111, 111, 310, 310, 310, 310, 332, 332], "M": [50, 66, 82, 96, 134, 147, 292, 296, 302, 308, 315, 328], "L": [64, 64, 68, 68, 152, 152, 295, 295, 297, 297, 337, 337]}, "dispersion_cm-1": {"(ζ, 0, 0)": {"ζ = 0": [0, 0, 0, 49, 49, 154, 306, 306, 316, 316, 328, 335], "ζ = 1/8*": [25, 26, 53, 55, 70, 150, 302, 307, 313, 314, 318, 334], "ζ = 1/4": [44, 51, 65, 94, 98, 143, 296, 298, 305, 309, 314, 333], "ζ = 3/8*": [50, 67, 72, 99, 124, 145, 293, 294, 301, 307, 315, 330], "ζ = 1/2": [50, 66, 82, 96, 134, 147, 292, 296, 302, 308, 315, 328]}, "(ζ, ζ, 0)": {"ζ = 0": [0, 0, 0, 49, 49, 154, 306, 306, 316, 316, 328, 335], "ζ = 1/6*": [57, 62, 77, 95, 101, 141, 296, 296, 304, 307, 316, 323], "ζ = 1/4": [78, 82, 93, 97, 122, 139, 295, 295, 298, 302, 307, 313], "ζ = 1/3*": [90, 92, 92, 100, 133, 133, 294, 294, 294, 299, 299, 312], "ζ = 1/2": [50, 66, 82, 96, 134, 147, 292, 296, 302, 308, 315, 328]}, "(0, 0, ζ)": {"ζ = 0": [0, 0, 0, 49, 49, 154, 306, 306, 316, 316, 328, 337], "ζ = 1/8*": [13, 13, 31, 49, 49, 151, 306, 306, 315, 315, 329, 336], "ζ = 1/4*": [26, 26, 49, 49, 61, 143, 307, 307, 314, 314, 329, 335], "ζ = 3/8*": [36, 36, 47, 47, 88, 130, 308, 308, 312, 312, 331, 334], "ζ = 1/2": [43, 43, 43, 43, 111, 111, 310, 310, 310, 310, 332, 332]}}, "density_of_states": {"bin_width_cm-1": 20, "percent_of_modes": [0, 1, 6, 17, 11, 2, 6, 7, 0, 0, 0, 0, 0, 0, 19, 21, 10]}, "mean_frequency_cm-1": 199, "mean_frequency_by_element_cm-1": {"Al": 278, "Sb": 121}, "debye_temperature_of_the_mean_frequency_K": 382, "widest_gap_cm-1": 138, "branch_groups": [{"branches": 6, "range_cm-1": [0, 154], "kinetic_energy_percent": {"Sb": 87, "Al": 13}}, {"branches": 6, "range_cm-1": [292, 338], "kinetic_energy_percent": {"Al": 87, "Sb": 13}}], "zero_point_energy_meV_per_atom": 37.1, "vibrational_free_energy_meV_per_atom": {"50 K": 36, "100 K": 32, "200 K": 13, "298 K": -15, "600 K": -145, "1000 K": -376}, "vibrational_entropy_J_per_K_mol_atoms": {"50 K": 4.5, "100 K": 11.7, "200 K": 23.7, "298 K": 32.3, "600 K": 48.9, "1000 K": 61.4}, "isochoric_heat_capacity_J_per_K_mol_atoms": {"50 K": 7.5, "100 K": 13.7, "200 K": 20.4, "298 K": 22.7, "600 K": 24.3, "1000 K": 24.7}, "isochoric_specific_heat_at_298_K_J_per_g_K": 0.305, "mean_on_site_force_constant_N_per_m": {"Al": 133, "Sb": 147}, "rms_displacement_along_one_axis_at_298_K_Å": {"Al": 0.105, "Sb": 0.098}, "rms_displacement_along_one_axis_at_0_K_Å": {"Al": 0.054, "Sb": 0.039}, "rms_displacement_by_axis_at_298_K_Å": {"Al": {"c": 0.103, "perpendicular to c": 0.106}, "Sb": {"c": 0.094, "perpendicular to c": 0.099}}}, "measured": ["Measured on AlSb (F-43m): Debye temperature 292 K (referred to 0 K).", "Measured on AlSb (zincblende, F-43m): Debye temperature 292 K (300 K).", "Measured on AlSb (F-43m): Debye temperature 292 K.", "Measured on AlSb (sphalerite, F-43m): heat capacity 45.68 J/(mol K) (273.2 K, calorimetry).", "Measured on AlSb (F-43m): heat capacity 10.92 cal/(mol K) (273.15 K).", "Measured on AlSb (F-43m): highest zone-centre phonon 319 cm⁻¹ (infrared reststrahlen reflectivity).", "Measured on AlSb (F-43m): standard entropy 15.53 cal/(mol K) (298 K).", "Measured on AlSb (F-43m): standard entropy 15.36 cal/(mol K), or 32.13 J/(K·mol of atoms) (298 K).", "Measured on AlSb (zincblende, F-43m): standard entropy 63 J/(mol K) (298 K).", "Measured on AlSb (F-43m): zone-centre LO phonon 339.9 cm⁻¹ (298 K, Raman scattering).", "Measured on AlSb (zincblende, F-43m): zone-centre LO phonon 340 cm⁻¹."], "structure": {"cell": {"a": 4.339, "c": 7.156}, "sites": [["Al", "2b", "1/3", "2/3", 0], ["Sb", "2b", "1/3", "2/3", 0.3736]], "relaxed_in": "r²SCAN+rVV10", "starting_structure": "a calculated one from the Materials Project"}, "ground_state": {"method": "r²SCAN+rVV10", "program": "dft", "energy_above_hull_meV_per_atom": 7, "magnetic_order": "none"}, "notes_on_the_results": {"notes": ["The zone's boundary is listed only where a wave doubles the cell. The softest mode there has 83% of its kinetic energy on Sb and 17% on Al, and moves the atoms mostly perpendicular to c.", "The remaining notes are on the crystal's structure and ground state.", "The crystal lies 7 meV per atom above another structure of this formula, a measured one (COD 9008832) in space group F-43m."]}, "run_times": {"this_property": ["r²SCAN+rVV10 single point, 5 runs (4 atoms, 288 k-points): 9 to 19 s each on 4 vCPUs (AMD EPYC), summing to 70 s.", "r²SCAN+rVV10 single point, 24 runs: from 8 s (8 atoms, 144 k-points) to 18 s (16 atoms, 72 k-points) on 16 vCPUs (AMD EPYC), summing to 5.3 min.", "r²SCAN DFPT permittivity and Born charges with their ground state (4 atoms, 245 k-points, 600-point k-mesh for the density and further k-points of its own for the field's response): 35 s on 4 vCPUs (AMD EPYC).", "phonopy, phonon spectrum and thermal properties from given force constants (4 atoms): 1 s on 4 vCPUs (Intel Xeon).", "phonopy, phonon density of states from given force constants (4 atoms): 1 s on 4 vCPUs (Intel Xeon).", "phonopy, phonon dispersion from given force constants (4 atoms): 1 s on 4 vCPUs (Intel Xeon).", "Together these used 93 vCPU-minutes."]}}